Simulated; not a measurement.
{"formula": "Sr2Ru2Ge2N", "space_group": "C2/m", "property": "surface energy and work function", "of": {"face": "(2 0 -1)", "termination": "half a plane of N, with Sr at 1.04 Å beneath it as cut"}, "method": {"name": "r²SCAN on a slab", "program": "dft", "known_error": "In our r²SCAN tests, work functions were 0.2 eV too low on average and up to 0.7 (37 faces of 16 crystals), and five elements' mean surface energies within 21% of measurement; compounds' are untested."}, "notes": ["The surface stress is rough: in our test on one face of a metal, it went from 0.8 to 1.9 N/m with the mesh and the thickness.", "The cut leaves half of one plane on each side, and a face that ends in a whole plane can have very different values.", "The cut breaks 15.8 Sr–Ru (3.46 Å), 7.9 Sr–Ge (3.15 Å), 7.9 Sr–N (2.80 Å) and 4.0 Ru–N (1.86 Å) bonds per nm², for the two new faces together.", "The slab is bare and stoichiometric. A learned potential (PET-OMat) chose its cut and starting positions, from which r²SCAN relaxed it. A reconstruction may have been missed, and no other thickness was tried."], "values": {"surface_energy_J_per_m2": 1.22, "work_function_eV": 2.76, "tensile_surface_stress_averaged_over_directions_N_per_m": 0.6, "outer_atoms_move_out_from_slab_middle_A": {"N": -0.39}}, "structure": {"cell": {"a": 11.524, "b": 4.092, "c": 7.339, "beta": 125.4}, "sites": [["Sr", "4i", 0.4423, 0, 0.6986], ["Ru", "4i", 0.1832, 0, 0.0708], ["Ge", "4i", 0.1835, 0, 0.736], ["N", "2a", 0, 0, 0]], "relaxed_in": "r²SCAN", "starting_structure": "a calculated one from the Alexandria database", "slab": {"atoms": 42, "thickness_A": 16.8, "surface_cell": {"a": 4.09, "b": 12.34, "gamma": 90.0}}}, "ground_state": {"method": "r²SCAN", "program": "dft", "energy_above_hull_meV_per_atom": 0, "magnetic_order": "none"}, "notes_on_the_results": {"notes": ["Another cut of this face gives 1.14 J/m²."]}, "run_times": {"this_property": ["The learned potential PET-OMat, first guess at the structure, which DFT may not use (7 atoms): 10 s on 4 vCPUs (AMD EPYC).", "The learned potential PET-OMat, screening and relaxations of candidate slabs, 3 runs (at most 112 atoms): from 41 s (1 face) to 2.8 min (15 faces) on 16 vCPUs, summing to 4.1 min.", "r²SCAN relaxation in a fixed cell, 5 runs (cell with vacuum): from 28 s (21 atoms, 45 k-points, 5 steps) to 1.9 min (42 atoms, 25 k-points, 8 steps) on 16 vCPUs, summing to 4.5 min.", "r²SCAN single point, 10 runs: from 15 s (7 atoms, 1,568 k-points) to 61 s (42 atoms, 56 k-points, cell with vacuum) on 16 vCPUs (AMD EPYC), summing to 6.2 min.", "Together these used 4.0 vCPU-hours.", "These runs were for 5 cuts of its faces together."]}}